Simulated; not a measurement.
{"formula": "CeYO2Te", "space_group": "I4mm", "property": "magnetic ground state among collinear orders", "method": {"name": "r²SCAN", "program": "dft", "known_error": "On compounds of Ce, Yb and the actinides in our tests, it told rightly whether a magnet has a net moment or is an antiferromagnet in 29 of 41, and gave moments to 30 of 43 that have no magnetic order. Its competing phases and elements may have used any of our builds. Put on one zero, their energies agreed within 0.13 meV per atom in nine of ten, but about one magnetic run in fifty ended in another state."}, "notes": ["The moments are spins alone, and a site's is that within a sphere whose radius is about 0.4 of its atom's shortest bond.", "The values with spin–orbit coupling rest on a further run, with no atom moved and the spins started along c. All the others leave it out. A small change in Ce's spin doesn't show that the coupling matters little.", "r²SCAN leaves the 4f electron of trivalent Ce at the Fermi level, which can make an insulator a metal. A partly filled 4f shell has several states in r²SCAN, and a calculation can end in one that is up to 0.1 eV per atom above the lowest.", "Beside the open 4f shell of trivalent Ce, Eu or Yb, the gap in r²SCAN usually opens at the 4f levels, and was 4 to 8 times too narrow in our tests on five oxides.", "The moment on Ce is the spin alone, without the orbital moment, which opposes the spin and is usually larger."], "caution": "Some of these results are doubtful; see the notes after them.", "structure": {"cell": {"a": 3.999, "c": 12.736}, "sites": [["Ce", "2a", 0, 0, 0], ["Y", "2a", 0, 0, 0.3217], ["O", "4b", 0, 0.5, 0.4039], ["Te", "2a", 0, 0, 0.6622]], "relaxed_in": "r²SCAN", "starting_structure": "a calculated one from the Alexandria database"}, "values": {"magnetic_order": "ferromagnetic", "kind_of_order_is_decided_in_this_method": false, "net_moment_μB_per_formula_unit": 1.0, "magnetisation_T": 0.11, "site_moments_μB": {"Ce": 0.91}, "with_spin_orbit": {"sizes_of_spin_moments_μB": {"Ce": 0.89}, "net_spin_moment_μB_per_formula_unit": 0.99}, "without_it_on_the_same_k_points": {"sizes_of_spin_moments_μB": {"Ce": 0.91}, "net_spin_moment_μB_per_formula_unit": 1.0}, "list_of_orders_from_another_structure_or_filling": [{"order": "spins opposed in half of the Ce–Ce pairs at 3.99 Å and half at 6.94 Å", "energy_meV_per_magnetic_atom": -63}, {"order": "parallel spins", "energy_meV_per_magnetic_atom": 0}, {"order": "spins opposed in none of the Ce–Ce pairs at 3.99 Å and all at 6.94 Å", "energy_meV_per_magnetic_atom": 0.7}, {"order": "spins opposed in all of the Ce–Ce pairs at 3.99 Å and half at 6.94 Å", "energy_meV_per_magnetic_atom": 9.1}]}, "ground_state": {"method": "r²SCAN", "program": "dft", "energy_above_hull_meV_per_atom": 13}, "notes_on_the_results": {"notes": ["By their coarse meshes of k-points, the list's energies can be several meV off.", "The magnetic order is undecided, since an order that lay near or below parallel spins in rougher runs has no final run on this structure. The values are for the lowest that has one.", "This is the lowest state found from five collinear starts. The list's distances and energies, per Ce, are from rougher runs with fewer k-points, on the structure to which parallel spins first relaxed. With the two compared states relaxed and with the full k-points, the best other state lies 2.9 meV per Ce higher. The list leaves out the state without moments, which lies at +447.", "Parallel spins gain 72 meV per Ce by a distortion that changes the crystal's symmetry, to which an opposed order led. Much of that gain may come from another filling of the f orbitals, and not from the atoms' moves.", "A distortion to a lower symmetry strains the crystal by up to 0.2% and shifts atoms by up to 0.03 Å, which is averaged out in the structure that is given. Before that averaging, Ce has 4 O (1 at 2.32, 2 at 2.35 and 1 at 2.37 Å).", "Another order, which lay 0.7 meV per Ce above parallel spins in the rougher runs, has no final run on this state's structure. So their lead may be smaller.", "The list is from before parallel spins gained 72 meV per Ce, so its differences hold much of that gain, and aren't couplings of the spins."]}}